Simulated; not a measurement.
{"formula": "K2SbCl5", "space_group": "P2_1/c", "property": "spin–orbit splittings at the band edges", "method": {"name": "r²SCAN with spin–orbit coupling", "program": "dft", "known_error": "In our tests on 11 semiconductors with no atom heavier than tellurium, r²SCAN's split-off energies were typically 5% under the measured ones (in Carrier and Wei, arXiv:cond-mat/0403409), while its gaps are usually too narrow, and its spin splittings have had only one test against measurement (Sakano et al., arXiv:1205.3005)."}, "notes": ["The bands, and so the gap, were made self-consistent with spin–orbit coupling, with no atom moved.", "The crystal has an inversion, which with time reversal keeps every level twofold, so no band's spins are split.", "Coordinates of k are in the reciprocal axes of the conventional cell.", "The remaining notes are on the crystal's structure and ground state.", "The gap of a halide in r²SCAN+rVV10 is typically 25 to 35% too narrow, by our tests."], "structure": {"cell": {"a": 8.833, "b": 12.242, "c": 8.819, "beta": 110.81}, "sites": [["K", "4e", 0.1223, 0.1267, 0.1565], ["K", "4e", 0.3163, 0.6738, 0.9107], ["Sb", "4e", 0.3177, 0.0074, 0.7998], ["Cl", "4e", 0.0791, 0.1387, 0.7877], ["Cl", "4e", 0.1116, 0.6181, 0.1417], ["Cl", "4e", 0.2594, 0.5953, 0.5525], ["Cl", "4e", 0.3288, 0.0769, 0.5326], ["Cl", "4e", 0.4855, 0.1547, 0.2017]], "relaxed_in": "r²SCAN+rVV10", "starting_structure": "a calculated one from the Materials Project"}, "values": {"r²SCAN_gap_without_the_coupling_eV": 3.63, "r²SCAN_gap_with_the_coupling_eV": 3.56, "valence_top_at": "near k = (0.52, 0, −0.37)", "conduction_bottom_at": "near k = (0.29, 0, 0.38)", "valence_spin_splitting_meV": 0, "valence_spin_splitting_coefficient_α_eV_Å": 0, "conduction_spin_splitting_meV": 0, "conduction_spin_splitting_coefficient_α_eV_Å": 0}, "ground_state": {"method": "r²SCAN+rVV10", "program": "dft", "energy_above_hull_meV_per_atom": 0, "magnetic_order": "none"}, "notes_on_the_results": {"notes": ["Without the coupling, neither edge is a threefold level that lies clear of the other bands, so no split-off energy is given."]}, "run_times": {"this_property": ["r²SCAN single point (32 atoms, 12 k-points): 24 s on 4 vCPUs (AMD EPYC).", "r²SCAN single point (32 atoms, 48 k-points): 17 s on 16 vCPUs (AMD EPYC).", "r²SCAN single point with band energies, 3 runs (32 atoms, 12 k-points): from 24 s (bands at 33 k-points) to 32 s (bands at 38 k-points) on 16 vCPUs (AMD EPYC), summing to 87 s.", "r²SCAN+SOC single point with band energies (32 atoms, 12 k-points, with a search for the band edges over many further k-points): 23 s on 16 vCPUs (AMD EPYC).", "Together these used 35 vCPU-minutes."]}}